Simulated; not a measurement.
{"formula": "SrCaGeS4", "space_group": "P2_1/m", "property": "electronic permittivity and Born charges", "method": {"name": "HSE06 perturbation theory, with the ions held, on the structure from r²SCAN", "program": "dft", "known_error": "In our tests of HSE06 on 19 crystals without moments, the electronic permittivity was typically 2% from the measured one, and at worst 35% too low."}, "notes": ["The indices and the reflectance, at normal incidence, hold well below the gap and above the vibrations, and the polarisability is by Clausius and Mossotti's relation. A single permittivity is a mean over directions, and the single index and the reflectance follow from the mean electronic permittivity. The principal indices are listed lowest first, and the birefringence is their spread.", "Tensors have x along a and y in the plane of a and b, and a Born tensor is that of the atom at its site's listed position, with a row for each direction of the field. An element's sites are numbered in the structure's order.", "The remaining notes are on the crystal's structure and ground state.", "The gap in r²SCAN is typically 20 to 30% too narrow, by our tests."], "caution": "Some of these results are doubtful; see the notes after them.", "values": {"electronic_permittivity": 4.54, "refractive_index": 2.13, "principal_refractive_indices": [2.12, 2.135, 2.136], "birefringence": 0.017, "reflectance_below_the_gap": 0.13, "electronic_polarisability_Å3_per_formula_unit": 21.9, "electronic_permittivity_tensor": [[4.56, 0, 0], [0, 4.56, 0], [0, 0, 4.49]], "born_charges_e": [{"site": "Sr", "mean": 2.77, "tensor": [[2.48, 0, 0.18], [0, 2.47, 0], [-0.09, 0, 3.35]]}, {"site": "Ca", "mean": 2.37, "tensor": [[2.73, 0, -0.3], [0, 2.36, 0], [0, 0, 2.02]]}, {"site": "Ge", "mean": 2.57, "tensor": [[2.71, 0, 0.01], [0, 2.39, 0], [0.01, 0, 2.61]]}, {"site": "S1", "mean": -2.05, "tensor": [[-2.6, 0, 0.61], [0, -1.51, 0], [0.74, 0, -2.05]]}, {"site": "S2", "mean": -1.96, "tensor": [[-1.79, 0, -0.48], [0, -1.5, 0], [-0.6, 0, -2.58]]}, {"site": "S3", "mean": -1.85, "tensor": [[-1.76, 0.03, -0.01], [-0.09, -2.1, -0.03], [-0.03, 0.03, -1.68]]}]}, "structure": {"cell": {"a": 6.623, "b": 6.696, "c": 8.032, "beta": 107.45}, "sites": [["Sr", "2e", 0.2447, 0.25, 0.4373], ["Ca", "2e", 0.2737, 0.25, 0.9451], ["Ge", "2e", 0.7328, 0.25, 0.8132], ["S", "2e", 0.9242, 0.25, 0.6311], ["S", "2e", 0.9263, 0.25, 0.0863], ["S", "4f", 0.4924, 0.0026, 0.2426]], "relaxed_in": "r²SCAN", "starting_structure": "a calculated one from the Alexandria database"}, "ground_state": {"method": "r²SCAN", "program": "dft", "energy_above_hull_meV_per_atom": 26, "magnetic_order": "none"}, "notes_on_the_results": {"notes": ["The structure's stability wasn't tested in HSE06. In r²SCAN a vibration at Γ is imaginary, at 72i cm⁻¹."]}, "run_times": {"this_property": ["HSE06 single point (14 atoms, 18 k-points): 34 s on 16 vCPUs (Intel Xeon).", "HSE06 DFPT permittivity and Born charges with their ground state (14 atoms, 18 k-points, further k-points of its own for the field's response): 2.3 min on 32 vCPUs (Intel Xeon).", "Together these used 83 vCPU-minutes."]}}